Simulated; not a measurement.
{"series": "Loss of C2Me2 from MCl(C2Me2) as a neutral molecule, in the gas", "what_changes": "the central atom, M", "about": "These values are gathered from the members' own records, and the series may have further members that aren't given here. A pair of members is compared in the methods that have both. The methods disagree on it if two put it in opposite orders, each by more than any stated margin, and it's otherwise too close to tell if one is within that margin. Signs are counted likewise. A percentage is null where the mean size is within the margin. Agreement between methods doesn't show that they're right.", "quantities": [{"quantity": "the reaction's enthalpy at 298 K, in kJ/mol", "methods_and_checks": ["Single points, in Gaussian bases, on PBE0-D3(BJ) structures, with shared vibrational and spin–orbit terms. CCSD(T) is in a triple-zeta basis, with MP2's correction to quadruple zeta. A member may never have been made. The check that follows covers only the members that are marked as within it. On 25 measured binding enthalpies of neutral ligands (mostly CO on transition metals, and amines and ethers on group 13), ωB97M-V is off by a mean of 13 kJ/mol (12%), and misses the marks that were set beforehand."], "members": [{"member": "CuCl(C2Me2)", "note": "It's within the check. ωB97M-V's reaction energy is 27 kJ/mol below CCSD(T)'s 191 (both electronic), so the main value is unsure.", "ωB97M-V": 159.8, "PBE0-D3(BJ)": 173.0, "r²SCAN-D4": 206.2, "ωB97M(2)": 191.9, "CCSD(T)": 187.1}, {"member": "AgCl(C2Me2)", "ωB97M-V": 107.4, "PBE0-D3(BJ)": 117.4, "r²SCAN-D4": 133.1, "ωB97M(2)": 119.9, "CCSD(T)": 120.0}, {"member": "AuCl(C2Me2)", "note": "It's within the check.", "ωB97M-V": 188.5, "PBE0-D3(BJ)": 204.9, "r²SCAN-D4": 220.5, "ωB97M(2)": 203.0, "CCSD(T)": 197.9}], "agreement": {"margin": 4.0, "all methods": {"on_each_member's_sign": {"agree": 3, "disagree": 0}, "on_each_pair's_order": {"agree": 3, "disagree": 0}}, "PBE0-D3(BJ) against ωB97M-V": {"on_each_member's_sign": {"agree": 3, "disagree": 0}, "on_each_pair's_order": {"agree": 3, "disagree": 0}, "mean_difference": 13.2, "mean_absolute_difference_as_percent_of_the_mean_size": 8.7, "mean_absolute_difference_in_changes_between_members_as_percent_of_their_mean_size": 7.9}, "r²SCAN-D4 against ωB97M-V": {"on_each_member's_sign": {"agree": 3, "disagree": 0}, "on_each_pair's_order": {"agree": 3, "disagree": 0}, "mean_difference": 34.7, "mean_absolute_difference_as_percent_of_the_mean_size": 22.8, "mean_absolute_difference_in_changes_between_members_as_percent_of_their_mean_size": 25.5}, "ωB97M(2) against ωB97M-V": {"on_each_member's_sign": {"agree": 3, "disagree": 0}, "on_each_pair's_order": {"agree": 3, "disagree": 0}, "mean_difference": 19.7, "mean_absolute_difference_as_percent_of_the_mean_size": 13.0, "mean_absolute_difference_in_changes_between_members_as_percent_of_their_mean_size": 24.2}, "CCSD(T) against ωB97M-V": {"on_each_member's_sign": {"agree": 3, "disagree": 0}, "on_each_pair's_order": {"agree": 3, "disagree": 0}, "mean_difference": 16.4, "mean_absolute_difference_as_percent_of_the_mean_size": 10.8, "mean_absolute_difference_in_changes_between_members_as_percent_of_their_mean_size": 22.1}}}]}